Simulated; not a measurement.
{"material": "amorphous Hf₉₃Pb₇ oxide", "nominal_atomic_percent": {"Hf": 31.74, "O": 65.87, "Pb": 2.39}, "how_its_cells_were_made": "The learned potential PET-MAD-S 1.6 cooled 6 melts of about 100 atoms (starting temperature 4300 to 4500 K) at 96 to 99 K/ps, with its pressure corrected to DFT's, to 45% of their starting temperature, and then to 300 K in a few ps. VASP, in r²SCAN+rVV10 without spin, then relaxed each glass's atoms and volume at 0 K. Springs kept the hot anions from pairing. So fast a quench leaves more disorder than a real glass has, and the composition may really crystallise or unmix.", "cell": "Number 2 of 6. One cell's values scatter about the glass's.", "atoms_in_the_cell": {"Hf": 31, "O": 65, "Pb": 3}, "structure": {"method": "A learned potential's quench, last relaxed in r²SCAN+rVV10 by our DFT code.", "cubic_cell_side_angstrom": 10.801, "positions_angstrom": {"Hf": [[2.18, 8.2, 8.7], [10.61, 1.63, 1.7], [10.27, 7.97, 6.78], [7.18, 9.85, 6.09], [0.18, 3.2, 4.59], [5.34, 7.84, 7.55], [2.16, 8.4, 5.0], [1.66, 0.32, 9.9], [9.87, 8.16, 10.64], [5.43, 4.54, 8.21], [10.07, 9.38, 3.41], [10.15, 2.55, 9.55], [2.59, 5.28, 2.8], [2.76, 5.67, 6.57], [4.77, 0.51, 8.37], [4.14, 6.54, 0.08], [0.93, 5.44, 9.96], [7.93, 2.5, 6.36], [4.28, 0.0, 5.12], [2.21, 2.52, 7.26], [10.57, 0.28, 6.76], [10.24, 6.4, 2.77], [3.3, 3.12, 10.49], [5.48, 2.81, 2.99], [7.99, 0.92, 3.61], [2.57, 0.68, 2.58], [7.92, 0.04, 8.93], [8.3, 5.59, 8.69], [7.35, 5.56, 0.94], [1.96, 8.57, 1.44], [6.52, 2.48, 0.03]], "O": [[3.23, 7.95, 6.89], [0.92, 9.27, 10.56], [6.23, 0.11, 4.63], [1.09, 7.93, 3.23], [9.52, 2.39, 3.31], [6.73, 1.29, 1.98], [5.88, 6.83, 1.04], [6.08, 0.35, 10.06], [3.15, 1.62, 9.11], [3.34, 6.99, 2.01], [9.65, 7.29, 4.54], [10.59, 0.83, 10.54], [9.57, 8.21, 1.87], [1.29, 2.22, 3.06], [1.07, 7.01, 6.21], [7.27, 4.32, 10.08], [10.26, 3.26, 0.63], [0.85, 10.36, 2.27], [4.15, 1.41, 3.6], [6.59, 7.96, 5.84], [4.57, 2.42, 1.04], [2.95, 6.4, 4.56], [8.86, 6.61, 7.08], [6.58, 3.86, 1.66], [4.96, 9.9, 6.8], [9.22, 0.12, 2.24], [5.37, 2.61, 9.12], [9.0, 9.72, 7.26], [0.68, 4.91, 3.43], [0.81, 9.48, 7.72], [2.43, 4.75, 0.76], [0.82, 1.28, 8.28], [10.02, 4.59, 9.06], [4.83, 5.92, 6.66], [1.63, 4.06, 5.95], [9.39, 3.75, 5.7], [1.47, 3.5, 9.37], [3.71, 1.31, 6.64], [2.17, 6.03, 8.48], [6.73, 0.94, 7.34], [3.35, 9.91, 1.46], [8.49, 6.67, 10.41], [0.84, 1.68, 5.8], [4.5, 4.79, 10.04], [8.48, 5.63, 2.56], [8.9, 0.91, 5.5], [2.25, 7.29, 10.6], [7.28, 4.1, 7.43], [3.19, 9.99, 9.02], [4.16, 4.28, 3.3], [8.23, 1.77, 10.13], [9.21, 1.56, 7.88], [4.3, 7.72, 9.31], [8.52, 9.58, 10.39], [0.14, 6.43, 0.82], [0.16, 9.47, 5.32], [3.61, 3.95, 7.53], [2.06, 1.55, 0.69], [8.29, 9.68, 4.25], [6.39, 6.34, 8.57], [6.72, 9.27, 8.26], [2.39, 10.46, 4.42], [6.88, 2.65, 4.55], [4.1, 8.82, 4.43], [10.77, 7.33, 8.93]], "Pb": [[6.57, 9.83, 1.05], [5.2, 7.03, 3.97], [7.96, 5.8, 5.17]]}}, "density": {"method": "The volume that VASP's r²SCAN+rVV10 gave after the learned potential's quench.", "known_error": "It was 4% from the measured density (root mean square) in 45 oxide glasses and dense films.", "g_per_cm3": 9.48}, "thermal_conductivity": {"method": "Calculated by the harmonic theory of Allen and Feldman, in r²SCAN+rVV10 without spin, by our plane-wave PAW DFT code. That relaxed the cell's atoms again at its volume, to 0.003 eV/Å, and found its force constants by perturbation theory, at 500 eV and Γ. They were interpolated to 4×4×4 wavevectors, with the long-ranged forces of the Born charges. A mode's diffusivity sums its couplings to the others by the heat flux, and we gave that sum's delta function a Gaussian's standard deviation of 1.1 meV, which is four spacings of the lower half of the modes. The modes have Bose–Einstein statistics, and the structure is frozen at every temperature. Anharmonicity, the long free paths of sound waves, any electrons' heat and a film's interfaces are left out.", "known_error": "It usually reads low, and it failed its check on films. For about 55 bulk oxide glasses at room temperature, it gave a median 0.8 of the measured value, and 0.65 to 1.1 for eight in ten. About a quarter of those were measured as diffusivities, which we multiplied by our own heat capacities. For 19 oxide and nitride films the median was 0.8 too, but that range was 0.5 to 1.6, and it predicted the changes between one laboratory's films no better than assuming none. In–Zn and In–Ga–Zn oxides read 0.45 to 0.75, and no oxide of Hf or Zr could be checked. Other temperatures are nearly unchecked, and the cold values can be much lower still, as Si₃N₄'s was at 100 K.", "at_300_k_w_per_m_k": 0.792, "along_x_y_and_z_at_300_k_w_per_m_k": [0.843, 0.801, 0.734], "by_temperature_w_per_m_k": {"100 K": 0.384, "150 K": 0.531, "200 K": 0.646, "250 K": 0.731, "300 K": 0.792, "400 K": 0.869, "500 K": 0.912, "600 K": 0.938}}, "dielectric_response": {"method": "Perturbation theory in r²SCAN+rVV10 by our DFT code, on a shifted 2×2×2 mesh, with the ions' part from the harmonic modes at Γ. One soft mode can dominate that part in a cell.", "known_error": "These weren't themselves checked against measurements. In 356 oxide cells both constants were a median 2% above those of a method in VASP, whose static constant erred by about 25% against measured oxides. That one was 1.6 to 1.8 times too high for five of nine films with much La or Zr, and only 0.4 to 0.6 of the four highest measured constants, those of Nb₂O₅, SrTa₂O₆, LaLuO₃ and a bismuth borate.", "electronic_dielectric_constant": 4.48, "static_dielectric_constant": 23.1, "mean_born_charges_e": {"Hf": 5.01, "O": -2.54, "Pb": 3.14}}, "run_times": ["r²SCAN+rVV10 relaxation, perturbation theory with a field and Allen–Feldman sums in our DFT code (99 atoms): 919 s on 16 vCPUs (AMD EPYC)."]}